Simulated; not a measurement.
{"formula": "Mg3Pt", "space_group": "P6_3/mmc", "property": "electric field gradients and quadrupole couplings", "method": {"name": "r²SCAN", "program": "dft", "known_error": "In our tests on 74 crystals, 83 quadrupole couplings of various elements lay typically 10% from the measured ones, and within 25% four times in five, though small ones can be far off."}, "notes": ["The gradients are for atoms at rest. Vzz is the tensor's principal value of largest size. A coupling is the size of eQVzz/h, for the isotope's tabulated quadrupole moment Q (Stone, IAEA, INDC(NDS)-0833, 2021). A site's number counts its element's sites in the structure's order.", "Spin–orbit coupling is left out, which can move the gradients at and beside Pt. In our tests it moved some heavy elements' by next to nothing, and Bi's in Bi₂Se₃ by over half.", "The remaining notes are on the crystal's structure and ground state.", "A real form can lie above another if it is made at high pressure or temperature. DFT can also misrank two forms, as r²SCAN puts rutile above anatase, and hcp Co above bcc."], "caution": "The crystal's structure or ground state is in some doubt; see the notes after the results.", "values": {"sites": {"Mg1": {"Vzz_1e21_V_per_m2": 3.12, "asymmetry": 0.0, "Vzz_axis": "along c", "isotope": "25Mg", "quadrupole_coupling_size_MHz": 15.0, "highest_NQR_line_MHz": 4.5}, "Mg2": {"Vzz_1e21_V_per_m2": -1.15, "asymmetry": 0.0, "Vzz_axis": "along c (along its bonds to Mg and Pt)", "isotope": "25Mg", "quadrupole_coupling_size_MHz": 5.54, "highest_NQR_line_MHz": 1.66}, "Pt": {"Vzz_1e21_V_per_m2": null}}}, "structure": {"cell": {"a": 4.597, "c": 8.273}, "sites": [["Mg", "2b", 0, 0, 0.25], ["Mg", "4f", "1/3", "2/3", 0.5771], ["Pt", "2c", "1/3", "2/3", 0.25]], "relaxed_in": "r²SCAN", "starting_structure": "a calculated one from the Materials Project"}, "ground_state": {"method": "r²SCAN", "program": "dft", "energy_above_hull_meV_per_atom": 17, "magnetic_order": "none"}, "notes_on_the_results": {"notes": ["In 10²¹ V/m², Vzz comes out as −3.95 (asymmetry 0.00) at Pt. That isn't given as a value, since it's what is left of large parts that cancel, on which our codes have disagreed.", "The remaining notes are on the crystal's structure and ground state.", "The crystal lies 17 meV per atom above another structure of this formula, one from the Materials Project in space group P6_3cm."]}, "run_times": {"this_property": ["r²SCAN single point with electric field gradients (8 atoms, 3,240 k-points): 5 s on 16 vCPUs (AMD EPYC).", "r²SCAN single point with electric field gradients (8 atoms, 1,568 k-points): 25 s on 4 vCPUs (AMD EPYC).", "Together these used 3.0 vCPU-minutes."]}}